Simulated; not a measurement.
{"formula": "Ca2Ir2InSn3", "space_group": "Cm", "property": "plasma frequency and Fermi velocity", "method": {"name": "r²SCAN", "program": "The DFT code and BoltzTraP2 26.3.1", "known_error": "In our tests on 28 metals, its plasma frequencies missed the measured ones by 13% in the median and were mostly too high, most of all in the magnets Fe and FeSn, at 1.7 and 2.6 times the measured."}, "notes": ["BoltzTraP2 interpolated the bands from 845 irreducible k-points. The sums over the Fermi surface are at 300 K, without spin–orbit coupling. The plasma frequency is Drude's, unscreened. All electrons are taken to have one mean free path λ, which isn't calculated. Correlations that make electrons heavier are left out."], "structure": {"cell": {"a": 10.799, "b": 4.354, "c": 7.58, "beta": 90.33}, "sites": [["Ca", "2a", 0, 0, 0], ["Ca", "2a", 0.1354, 0, 0.5013], ["Ir", "2a", 0.279, 0, 0.9974], ["Ir", "2a", 0.8549, 0, 0.5085], ["In", "2a", 0.4257, 0, 0.2985], ["Sn", "2a", 0.4218, 0, 0.7012], ["Sn", "2a", 0.7116, 0, 0.8014], ["Sn", "2a", 0.7183, 0, 0.2058]], "relaxed_in": "r²SCAN", "starting_structure": "a calculated one from the Open Quantum Materials Database"}, "values": {"plasma_frequency_eV": 4.29, "rms_fermi_velocity_1e5_m_per_s": 6.35, "resistivity_times_mean_free_path_1e-16_ohm_m2": 17.7, "lowest_plasma_frequency_eV": 3.58, "highest_plasma_frequency_eV": 5.06, "resistivity_times_mean_free_path_along_best_axis_1e-16_ohm_m2": 13.2, "resistivity_times_mean_free_path_along_worst_axis_1e-16_ohm_m2": 23.3}, "ground_state": {"method": "r²SCAN", "program": "dft", "energy_above_hull_meV_per_atom": 0, "magnetic_order": "none"}, "notes_on_the_results": {"notes": ["The plasma frequency is 5.06 eV along b, 4.10 at 8° from the normal to the ab plane and 3.58 at 8° from a, with a root mean square of 4.29. On their own k-mesh, these sums have 0.39 states per eV and atom at the Fermi level.", "The resistivity times λ is 13.2 × 10⁻¹⁶ Ω m² along b, 19.8 at 9° from the normal to the ab plane and 23.3 at 9° from a, with a harmonic mean of 17.7."]}, "run_times": {"this_property": ["r²SCAN single point with band energies, 5 runs (8 atoms, 240 k-points): from 16 s (bands at 124 k-points) to 36 s (bands at 320 k-points) on 16 vCPUs (AMD EPYC), summing to 2.2 min.", "BoltzTraP2, band interpolation and Boltzmann transport, 3 runs (8 atoms, 5 bands): from 6 s (124 irreducible k-points) to 9 s (845 irreducible k-points) on 4 vCPUs (AMD EPYC), summing to 21 s.", "Together these used 37 vCPU-minutes."]}}